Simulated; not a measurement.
{"formula": "Y2PdPt", "space_group": "P4/mmm", "property": "Bader charges", "method": {"name": "r²SCAN, with Bader's analysis of the density", "program": "our DFT code", "known_error": "In our tests on over 100 crystals, our DFT code's and VASP's mean charges of an element differed by 0.01 e in the median, and by about 0.3 e at most, in perchlorates, where our DFT code's match a calculation with all the electrons."}, "notes": ["A Bader charge is not an oxidation state: in a salt it's usually smaller, and in an alloy it also counts how the atoms share the space.", "Our own script averages the atoms' charges, and gives any maximum of the density on a bond between two like atoms of a non-metal or metalloid to those atoms.", "Electrons between the atoms, as in an electride, count as an atom's unless the density has a maximum there.", "The values leave out spin–orbit coupling."], "caution": "The crystal's structure or ground state is in some doubt; see the notes after the results.", "structure": {"cell": {"a": 4.926, "c": 3.499}, "sites": [["Y", "2e", 0, 0.5, 0.5], ["Pd", "1a", 0, 0, 0], ["Pt", "1c", 0.5, 0.5, 0]], "relaxed_in": "r²SCAN", "starting_structure": "a calculated one from the Alexandria database"}, "values": {"mean_charges_e": {"Y": 1.7, "Pd": -1.5, "Pt": -1.91}, "mean_basin_volumes_Å3": {"Y": 14.9, "Pd": 26.0, "Pt": 29.1}}, "ground_state": {"method": "r²SCAN", "program": "our DFT code", "energy_above_hull_meV_per_atom": 52, "magnetic_order": "none"}, "notes_on_the_results": {"notes": ["The remaining notes are on the crystal's structure and ground state.", "The crystal lies 52 meV per atom above another structure of this formula, one built by analogy with a form of Dy₂PdPt, in space group Pmc2_1."]}, "run_times": {"this_property": ["Our DFT code, r²SCAN single point with Bader charges (4 atoms, 2,560 k-points): 18 s on 4 vCPUs (Intel Xeon)."]}}